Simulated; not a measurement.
{"formula": "(HPOCl3)(AsF6)", "space_group": "Pnma", "property": "relaxed structure and formation energy", "method": {"name": "r²SCAN+rVV10", "program": "dft", "known_error": "On molecular and organic crystals with hydrogen in our tests, none with a Hubbard U, it put 14 formation energies 0.1 eV per atom below their measured enthalpies, and made volumes 5% too small, on average. Its competing phases and elements may have used any of our builds. Put on one zero, their energies agreed within 0.13 meV per atom in nine of ten, but about one magnetic run in fifty ended in another state."}, "notes": ["The hull is built from a list of measured and predicted phases of these elements, in the same method. Most of those were relaxed by a learned potential and then loosely by DFT, which in a few left the potential's cell as it was.", "The cohesive energy is relative to free atoms, and not to free molecules.", "A label such as Cl1 counts that element's sites, in the structure's order.", "Our list of phases has no other structure of this formula, so none was compared.", "In a crystal of molecules, the gap in r²SCAN+rVV10 was typically 35 to 45% narrower than by G₀W₀ in our tests."], "values": {"formation_energy_eV_per_atom": -1.851, "energy_above_hull_meV_per_atom": 80, "cohesive_energy_eV_per_atom": 3.47, "band_gap_eV": 5.79, "gap_is_direct": true, "least_direct_gap_eV": 5.79, "density_g_per_cm3": 2.68, "volume_Å3_per_atom": 16.38, "magnetic_order": "none", "dimensions_of_bonding": 0, "is_polar": false, "nearest_neighbours_Å": {"H–O": 1.02, "H–F": 1.47, "P–O": 1.52, "As–F": 1.72, "P–Cl": 1.95}, "neighbours": {"H": "1 O at 1.02 Å, facing 1 F at 1.47 Å (O–H···F 179°)", "As": "6 F at 1.72 to 1.79 Å [AsF₆ octahedron]", "P": "1 O at 1.52 Å and 3 Cl at 1.95 Å", "O": "1 H at 1.02 Å and 1 P at 1.52 Å", "Cl1 and Cl2": "1 P at 1.95 Å", "F1, F2, F3 and F5": "1 As at 1.72 to 1.74 Å", "F4": "1 H at 1.47 Å (bonded to another atom) and 1 As at 1.79 Å"}, "lowest_mixture_of_other_formulas": [{"formula": "(AsCl4)(AsF6)", "space_group": "P4/n", "share_of_atoms": 0.308, "formation_energy_eV_per_atom": -1.692, "structure_is_from": "the Materials Project"}, {"formula": "(H3O)PF6", "space_group": "P-1", "share_of_atoms": 0.282, "formation_energy_eV_per_atom": -2.203, "structure_is_by_analogy": true}, {"formula": "POF3", "space_group": "P-3m1", "share_of_atoms": 0.256, "formation_energy_eV_per_atom": -2.673, "structure_is_from": "Alexandria"}, {"formula": "AsCl3", "space_group": "P2_12_12_1", "share_of_atoms": 0.103, "formation_energy_eV_per_atom": -0.905, "structure_is_from": "the Materials Project"}, {"formula": "Cl2", "space_group": "Cmce", "share_of_atoms": 0.051, "formation_energy_eV_per_atom": -0.207, "structure_is_from": "the Materials Project"}], "energy_above_that_mixture_meV_per_atom": 80}, "structure": {"cell": {"a": 12.656, "b": 8.272, "c": 8.137}, "sites": [["H", "4c", 0.0967, 0.25, 0.0448], ["As", "4c", 0.4361, 0.25, 0.6892], ["P", "4c", 0.2233, 0.25, 0.2317], ["O", "4c", 0.1763, 0.25, 0.0595], ["Cl", "4c", 0.1142, 0.25, 0.4014], ["Cl", "8d", 0.1875, 0.5591, 0.7577], ["F", "4c", 0.0684, 0.25, 0.7517], ["F", "4c", 0.308, 0.25, 0.6169], ["F", "4c", 0.3957, 0.25, 0.8918], ["F", "4c", 0.4815, 0.25, 0.4804], ["F", "8d", 0.0619, 0.5408, 0.1837]], "relaxed_in": "r²SCAN+rVV10", "before_relaxation": {"source": "a calculated one from the Materials Project", "space_group": "Pnma", "cell": {"a": 13.137, "b": 8.82, "c": 8.658}, "sites": [["H", "4c", 0.0958, 0.25, 0.0409], ["As", "4c", 0.4403, 0.25, 0.6978], ["P", "4c", 0.2244, 0.25, 0.2252], ["O", "4c", 0.1737, 0.25, 0.067], ["Cl", "4c", 0.1281, 0.25, 0.3989], ["Cl", "8d", 0.1868, 0.5716, 0.7444], ["F", "4c", 0.0683, 0.25, 0.7371], ["F", "4c", 0.3172, 0.25, 0.6184], ["F", "4c", 0.3956, 0.25, 0.889], ["F", "4c", 0.4921, 0.25, 0.4987], ["F", "8d", 0.0584, 0.5498, 0.1913]]}}, "notes_on_the_results": {"notes": ["DFT reaches this structure both by itself and after a learned potential has taken the relaxation's first steps. No distortion of lower symmetry was looked for, except any that an order of spins or orbitals brings, so the crystal may be unstable against one.", "The strongest bonds, judged by their lengths, form separate AsF₆ and HPOCl₃ groups, and the shortest contact between those is H–F at 1.47 Å. Between atoms other than H it is O–F at 2.49 Å.", "The formation energy is relative to H₂ molecules, grey As, black P (measured enthalpies usually start from red P or else from white P, which lies higher), O₂ molecules, Cl₂ molecules and F₂ molecules.", "The relaxed crystal is itself among the listed phases, one from the Materials Project, and the Materials Project or the COD lists a sample in its space group.", "No moments survive from a start with parallel spins.", "The band gap is direct, at Γ."]}, "run_times": {"relaxation_and_ground_state": ["The learned potential PET-MAD, first guess at the structure, which DFT may not use (52 atoms): 15 s on 4 vCPUs (AMD EPYC).", "r²SCAN+rVV10 single point, 2 runs (52 atoms, 18 k-points, spin-polarised): 62 to 79 s each on 4 vCPUs (Intel Xeon).", "r²SCAN+rVV10 relaxation, 3 runs (52 atoms): from 24 s (8 k-points, 2 steps) to 3.0 min (18 k-points, 9 steps) on 4 vCPUs (Intel Xeon), summing to 4.2 min.", "r²SCAN+rVV10 relaxation (52 atoms, 75 k-points, 2 steps): 4 s on one H100 GPU.", "r²SCAN+rVV10 single point with band energies (52 atoms, 18 k-points, bands at 47 k-points): 65 s on 16 vCPUs (Intel Xeon).", "r²SCAN+rVV10 single point with band energies (52 atoms, 18 k-points, bands at 4 k-points): 20 s on 4 vCPUs (AMD EPYC 9R45).", "Together these used 46 vCPU-minutes and 4 s of an H100."]}}